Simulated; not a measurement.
{"formula": "AuAsTe", "space_group": "P-1", "property": "Mössbauer parameters", "of": {"nucleus": "197Au"}, "method": {"name": "r²SCAN+rVV10", "program": "dft", "known_error": "Those of linear gold(I) were 11 to 38% too small, and those of square-planar gold(III) up to 1.9 mm/s off, most of all where the measured one is near zero."}, "notes": ["Spin–orbit coupling is left out, which can move the gradients at and beside Au and Te. In our tests it moved some heavy elements' by next to nothing, and Bi's in Bi₂Se₃ by over half."], "structure": {"cell": {"a": 4.057, "b": 6.185, "c": 6.547, "alpha": 104.95, "beta": 97.78, "gamma": 100.66}, "sites": [["Au", "2i", 0.0514, 0.2216, 0.4491], ["As", "2i", 0.5222, 0.9259, 0.7998], ["Te", "2i", 0.3632, 0.6552, 0.252]], "relaxed_in": "r²SCAN+rVV10", "starting_structure": "a calculated one from the Alexandria database"}, "values": {"sites": {"Au": {"isomer_shift_mm_per_s": null, "quadrupole_splitting_mm_per_s": 3.34, "Vzz_1e21_V_per_m2": 29.2, "asymmetry": 0.69, "Vzz_axis": "at 87° to its shortest bond (to As)"}}}, "ground_state": {"method": "r²SCAN+rVV10", "program": "dft", "energy_above_hull_meV_per_atom": 70, "magnetic_order": "none"}, "notes_on_the_results": {"notes": ["The parameters are for atoms at rest. Velocities are for the γ ray of 77.3 keV. The splitting has the sign of eQVzz, for the ground level's tabulated quadrupole moment Q of +547 mb (Stone, IAEA, INDC(NDS)-0833, 2021).", "At Au the isomer shift comes out as +1.98 mm/s.", "By Löwdin's projections in the DFT code, Au's d orbitals hold 9.61 electrons, and dxy + dx²−y² − (dxz + dyz)/2 − dz² is −0.17, with z along the axis of Vzz. These counts move charge from anions to cations, so they compare only between sites with like neighbours, and to about 0.03 electron. A positive imbalance makes Vzz more positive, but uneven p orbitals, which aren't counted, often outweigh it.", "The isomer shift is against a source in Pt, from the density at the nucleus by a straight line that is fitted to the measured shifts of 12 sites. It misses those by nearly a fifth of their range, so the shift isn't given as a value."]}, "run_times": {"this_property": ["r²SCAN+rVV10 single point with electric field gradients (6 atoms, 2,860 k-points): 54 s on 16 vCPUs (Intel Xeon).", "r²SCAN+rVV10 single point with electric field gradients on a coarser k-mesh as a check (6 atoms, 1,408 k-points): 78 s on 16 vCPUs (Intel Xeon).", "r²SCAN+rVV10 single point (6 atoms, 672 k-points): 44 s on 16 vCPUs (Intel Xeon).", "Together these used 47 vCPU-minutes."]}}